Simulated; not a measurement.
{"film": "amorphous In–Ga–Zn oxide (In:Ga:Zn = 4:1:1)", "defect": "a proton", "series": "Protons in whole cells of amorphous In–Ga–Zn oxides, from film to film", "method": "Plane-wave PAW DFT in our DFT code, at the one k-point (¼, ¼, ¼) and at the film's own fixed lattice. r²SCAN found the structures, with the middle of a smooth cutoff at 330 eV in the searches and then at 540 eV. HSE06, DD-PBE0 and HISS are single points at those structures, at 510 eV. DD-PBE0 has 1/ε∞ = 0.257 of exact exchange, by the film's calculated ε∞, and HISS is a double range-separated hybrid. An even number of electrons was relaxed without spin, and then tested for a lower magnetic state in r²SCAN, but not in the hybrids. \"HSE06, relaxed\" has each structure converged again in HSE06. The search alone was at the k-point (½, ½, ½). A site is named by the metals about its O in the perfect film. The proton was relaxed from three starts on every O, and from more on the lower ones, with no anneal of the film. The hydride was relaxed in holes throughout the cell, and again about the lowest. A minimum or a hop wasn't kept if its atoms that move over 0.5 Å are 20 or more, and form a chain across the cell, and so join their own images. A glass can relax for good when it's disturbed. So at low or limiting minima the defect was undone and the film relaxed, and any gain of over 0.05 eV was added back there, and at each minimum that is nearer to that film than to the first. That test can miss a gain, so a low site may still owe some of its depth to one. It can also find a gain that a form hadn't taken, which puts that form too high. At −1, H was also searched throughout the cell as a hydroxyl beside two electrons that metals trap, mostly by drawing two metals together as the O between them made way. That search was at (¼, ¼, ¼), and passed over any form whose undoing left the glass itself lower. Each such form has its own correction for images. It had no hops, so how fast it arises is unknown. The table's energies are r²SCAN single points at 540 eV on the search's structures. An O's lowest minimum may also be one that the search for hops came upon, and the low sites were searched hardest. The cell's lowest were relaxed again at 540 eV. A linear fit of ours, of the hybrids' energies to interatomic distances, then picked any further minima of charge +1 that a hybrid might put under the lowest, and up to three of those were converged too. One was passed over if it lay in another relaxed film, or if its own or a neighbour's undoing showed a gain in r²SCAN, or by that fit one of over half its depth in a hybrid. No value is the fit's. A formation energy has the Fermi level at the same method's conduction edge, with the atoms at rest, counts O from ½O₂ and H from ½H₂, and has Kumagai and Oba's correction for a charge's images, as the mean over the cell's converged structures at that charge. The level is the Fermi level at which the lowest forms that were found at the two charges tie, wherever they lie in the cell. It's counted from that edge, so one in the gap is negative. Lengths, charges and harmonic wavenumbers are r²SCAN's. In, Ga and Zn count as bonded to O within 2.65, 2.35 and 2.5 Å, and to H within 2.45, 2.2 and 2.25. A bond to O is broken or made if it passes that by 0.15 Å on both sides.", "film's_making": "The film is modelled by 7 cubic, periodic and stoichiometric cells of 174 atoms, with no surface and no hydrogen of their own. A learned potential cooled each from a melt, at 10 K/ps from 1,900 to 700 K, at no pressure. 1 more of this film's cells was dropped for beginning to crystallise. r²SCAN relaxed the cells to zero pressure, though a cube keeps a shear stress of about 1 GPa, and aged them: it put a vacancy (neutral, and +2) or a proton at each O, or a hydride beside each metal atom, relaxed, undid that and relaxed again, and kept any form that was over 0.04 eV lower with no O–O or metal–metal bond. A wider search can still find lower ones. A sputtered or ALD film isn't made so, and its structure may differ.", "known_errors": "In six cells of different compositions, r²SCAN's search for the proton went on with more starts at every O and about 70% more hops, which lowered the lowest site in one, by 0.06 eV. An anneal by a learned potential, of 32 ps at up to 900 K, then led to a deeper site in two, by 0.12 and 0.18 eV (9 and 15% of the long-range barrier), or in all six, by up to 0.5, if changes that span the cell count. None of those cells was of lowered density. Some of a site's depth in a hybrid may be a gain of the film's that r²SCAN lacks. The remaining tests were of defects at single sites in such films. Forms in five compositions were relaxed again in cells eight times as large, in r²SCAN at the lower cutoff and with no new search. Some bare vacancies then gave their electrons to the band, and fell by 0.4 to 1.5 eV (30% of r²SCAN's gap or more), so the small cell can hold forms that a film wouldn't. They were all three neutral ones whose filled level lay within 0.3 eV of the conduction edge, three of 13 from there to 0.7, and seven of nine at +1 within 0.6, but none of 13 deeper forms. With electrons kept at the defect, 39 levels moved by 0.05 eV (root mean square; 4% of that gap), and 81 formation energies by 0.06, but 20 others, in which more than five atoms move over 0.5 Å, by 0.18 (15%). At the same structures, 16 r²SCAN levels differed in VASP by 0.04 eV, and 40 formation energies by 0.07 (root mean squares; 3 and 5% of the gap). From each method's conduction edge, 29 levels lay on average 0.57 eV higher in r²SCAN than in the RPA with G₀W₀'s edge, and 0.40 higher in HSE06 (19 and 14% of G₀W₀'s gap). DD-PBE0's and HISS's differed from the RPA's by 2 and 5% of it (root mean squares), though their gaps are 17% wider. Those tests were made before the hydroxyl was searched at −1. With about twice the starts its energy stayed within 0.05 eV at 17 of 24 sites, fell at six, by up to 0.3 eV (about 25% of r²SCAN's gap), and rose at one, by 0.4. A site then also starts from the whole cell's other minima, which lowered about one in eight, by a median of 0.3 eV and up to 1.2. Others may be missed by as much. In cells eight times as large, 20 forms with two electrons trapped beside one H were relaxed again too. Five of the nine whose filled level lay over r²SCAN's conduction edge or within 0.3 eV of it gave them to the band, but none of 11 deeper ones. With their electrons kept, their levels moved by 0.05 eV (root mean square; 3% of r²SCAN's gap). With the hydroxyl, 13 r²SCAN levels differed in VASP by 0.02 eV (2% of the gap), and 11 lay on average 0.57 eV over the RPA's, HSE06's 0.36 over, DD-PBE0's 0.04 under and HISS's 0.06 over (19, 12, 1 and 2% of G₀W₀'s gap). The correction for images puts its whole charge at the H, which by a model of two point charges lowers its level by about 0.02 eV.", "lab_check": "We found no measured thermodynamic level or formation energy of this defect in an amorphous film, so those and their trends with composition are unchecked. r²SCAN and HSE06 make H a shallow donor in crystalline ZnO, In₂O₃ and β-Ga₂O₃, as H or muonium is observed to be, while DD-PBE0 and HISS put its (+1/−1) level 0.3 eV under β-Ga₂O₃'s conduction edge. In dense amorphous InGaZnO₄ each method makes the lowest H⁺ stabler than the lowest H⁻ up to the conduction edge, in all eight cells, and in HSE06 no neutral atom was stable at any of 58 sites, as measured carriers and muons imply. A hydroxyl beside two trapped electrons, which was searched after that check, is stabler than the cell's lowest H⁺ at the edge in one of them in DD-PBE0 and HISS, and in none in r²SCAN or HSE06. With no bar set, H⁻'s filled level there (at the 50 or so sites where it stood out from the valence band) was on average 27% shallower in HSE06 than a measured state that grows with H but may be OH's, and 3 to 6% deeper in HISS and DD-PBE0. Five of hydrogen's harmonic wavenumbers in crystalline ZnO and In₂O₃ were 5.3% from measured ones in r²SCAN (root mean square, with the stretches' anharmonicity taken out), which just misses our bar of 5%. HSE06's gap of amorphous InGaZnO₄ is 21% under measured ones, and DD-PBE0's and HISS's are 8 to 9% over.", "cell": {"name": "cell 7", "atoms": "In48 Ga12 Zn12 O102", "side_Å": 13.24, "film's_density_g/cm³": 6.37, "defects_per_cm³": "4e+20"}, "table_in_r²SCAN": {"columns": "the O and its metals; and at its lowest minimum, H's distances to that O and to the next in Å, the furthest move of an atom of the film in Å, and the energy. Energies are in eV, over the table's lowest.", "rows": ["72 In4 0.979 2.04 0.8 0.81", "73 In3 1.022 1.64 0.4 0.29", "74 In2Zn2 0.995 1.68 0.7 0.35", "75 In3Zn 0.974 2.00 0.7 1.15", "76 In2Zn2 0.970 2.50 1.5 0.46", "77 In3Zn 0.979 1.94 1.1 0.62", "78 In2Ga 0.996 1.68 1.1 0.27", "79 In3 0.990 1.79 0.8 0.40", "80 In3Zn 1.006 1.65 0.8 0.37", "81 In4 1.003 1.68 0.6 0.87", "82 In2Ga2 0.990 1.85 0.9 0.93", "83 In2Zn 0.991 1.78 1.0 0.09", "84 In3 0.984 2.04 0.3 0.79", "85 In4 1.005 1.60 0.6 0.91", "86 In2Zn 0.976 2.16 1.6 0.00", "87 In2Zn 0.979 1.85 0.2 0.58", "88 In4 0.991 1.69 0.4 0.80", "89 InGaZn 0.980 2.39 0.3 0.84", "90 In3Zn 0.995 1.78 0.7 0.72", "91 In2GaZn 0.972 2.51 1.0 0.31", "92 In2Ga 0.983 2.01 1.4 0.87", "93 In3Ga 0.979 2.06 1.4 0.78", "94 In2GaZn 0.978 2.09 0.5 0.91", "95 In3 0.979 1.97 0.4 0.37", "96 In3 0.976 2.06 0.7 0.31", "97 In2Ga 1.026 1.61 0.4 0.70", "98 In3 1.005 1.66 0.3 0.22", "99 InZn3 1.010 1.55 1.1 0.31", "100 In3Zn 1.011 1.64 0.9 0.79", "101 InGa3 1.035 1.51 0.6 1.14", "103 In2Ga 0.993 1.74 0.3 0.39", "104 In2GaZn 0.977 1.93 0.4 1.00", "105 In2GaZn 0.976 2.05 1.2 0.92", "106 In3 0.978 2.19 0.7 0.20", "107 In3 0.968 2.72 1.7 0.17", "108 In4 1.019 1.60 1.1 0.76", "109 In2Ga 1.011 1.55 0.8 0.35", "110 In3 0.970 2.55 0.4 0.57", "111 Ga2Zn 1.037 1.58 0.3 1.31", "112 In4 1.005 1.69 0.8 0.93", "113 In3 1.006 1.70 0.4 0.79", "114 In3Zn 0.997 1.71 0.5 0.47", "115 In4 0.984 1.87 0.8 0.94", "116 In2GaZn 0.985 2.05 0.3 0.86", "117 In3 0.978 2.04 0.7 0.32", "118 In3 0.976 1.94 0.8 0.16", "119 In3 0.966 2.41 0.2 0.21", "120 In3Ga 1.004 1.67 0.6 1.16", "121 InGa2Zn 0.988 1.87 0.4 0.68", "122 In3 0.974 2.49 0.4 0.79", "123 In3 0.994 1.71 0.8 0.20", "124 In3Zn 0.979 2.06 0.9 0.66", "125 In4 0.981 2.00 0.5 1.12", "126 In2Ga 1.028 1.61 0.3 0.82", "127 InGaZn 0.980 2.15 0.2 0.69", "128 In2GaZn 0.995 1.68 1.5 0.60", "129 In4 1.024 1.56 0.5 1.17", "130 In4 1.026 1.55 0.6 0.62", "131 In3 1.001 1.75 1.6 0.25", "132 In4 0.969 2.52 0.9 1.14", "133 In2Ga 1.006 1.81 0.9 0.59", "134 In2Ga 0.967 2.70 0.7 0.52", "135 InGaZn 1.023 1.56 0.5 0.61", "136 In4 0.977 2.00 0.5 0.75", "137 In4 0.981 1.73 0.8 0.18", "138 In2Ga 1.012 1.67 1.2 0.50", "139 In4 0.981 1.85 0.6 1.08", "140 In3Ga 0.978 2.18 0.5 0.86", "141 In3Zn 0.980 1.88 0.6 0.59", "142 In2GaZn 0.988 1.76 1.0 1.42", "143 In2Ga 0.994 1.78 0.3 0.56", "144 InGaZn 0.974 2.42 0.3 0.46", "145 InGa3 0.990 1.90 0.4 1.29", "146 In3Zn 0.993 1.80 0.5 1.19", "147 InGaZn2 0.989 1.82 0.4 0.92", "148 InGaZn 1.002 1.67 1.1 0.98", "149 In4 0.977 2.22 0.8 1.00", "150 In2GaZn 1.010 1.67 0.9 1.30", "151 In2Zn 0.988 1.89 0.3 0.22", "152 In4 0.980 2.09 0.8 1.14", "153 InGaZn 1.053 1.44 0.6 1.00", "154 In2Ga 0.996 1.98 0.4 1.01", "155 In2GaZn 0.969 2.06 1.1 0.61", "156 In3 0.979 2.17 0.8 0.22", "157 In2Ga 1.027 1.62 0.5 0.91", "158 In2Zn 0.977 2.07 1.7 0.18", "159 In4 0.971 2.16 1.0 0.14", "160 In2Zn 0.983 1.88 0.3 0.37", "161 In2Ga2 1.013 1.58 0.7 0.72", "162 In4 0.993 1.77 0.6 1.00", "163 In2GaZn 0.985 1.80 0.9 0.91", "164 In2GaZn 1.020 1.66 0.9 0.71", "165 In3Zn 0.997 1.62 0.7 0.81", "166 InZn2 1.005 1.67 1.1 0.04", "167 In4 0.990 1.71 1.5 0.97", "168 In3Ga 0.993 1.89 1.1 0.79", "169 In4 1.012 1.62 0.5 0.70", "170 In4 1.013 1.62 1.3 0.89", "171 InGaZn 0.999 1.78 0.7 0.47", "172 In2Ga 0.974 2.01 0.8 0.65", "173 In3Zn 0.987 1.99 1.0 1.20"], "mean_eV": 0.68, "standard_deviation_eV": 0.34, "mean_by_metals_eV": {"In2Zn": "0.24 at 6 sites", "In3": "0.37 at 17 sites", "In2Ga": "0.62 at 13 sites", "InGaZn": "0.72 at 7 sites", "In3Zn": "0.78 at 11 sites", "In4": "0.85 at 21 sites", "In2GaZn": "0.87 at 11 sites", "In3Ga": "0.90 at 4 sites"}}, "O_on_which_no_minimum_was_kept": {"InGaZn2": 1}, "cell's_gap_eV": {"r²SCAN": 1.05, "HSE06": 2.12, "DD-PBE0": 2.87, "HISS": 3.0, "HSE06, relaxed": 2.22}, "lowest_at_charge_+1": [{"site": "O 86 (In2Zn)", "its_metals_in_the_perfect_film_(and_how_many_O_each_has)": "Zn at 1.98 Å (3 O), In at 2.09 Å (4 O), In at 2.11 Å (4 O)", "hydrogen_is": "a hydroxyl", "hydrogen": [{"nearest_O_Å": 0.975, "next_O_Å": 2.16, "between_those_O_Å": 3.12, "nearest_O's_metals": "In at 2.15 Å (5 O), In at 2.25 Å (5 O)", "Bader_charge_e": 0.58}], "H's_wavenumbers_cm⁻¹": [3562, 982, 771], "film's_change": {"furthest_move": "Zn by 1.60 Å", "move_over_0.5_Å": "1 Zn, 3 O and 1 In", "bonds_broken": "2 In–O and 1 Zn–O", "bonds_made": "1 In–O and 2 Zn–O"}, "atoms_within_3.5_Å_xyz": "H 0.00 0.00 0.00; O -0.62 -0.75 -0.06; O 1.11 1.85 -0.20; O 0.66 0.17 2.25; In -1.16 -0.68 -2.13; O 2.23 -1.38 0.06; In 2.47 0.62 0.83; In 0.57 -2.56 0.58; Zn -0.22 2.67 1.05; O 1.24 -0.09 -2.59; In -1.38 -0.14 2.52; In 1.44 2.06 -2.30; O -2.14 1.77 2.07", "formation_energy_eV": {"r²SCAN": -1.37}, "notes": ["Here or in a minimum beside it the film itself has relaxed for good, for which 0.24 eV, from the search, was added to every method's energy."]}, {"site": "O 166 (InZn2)", "its_metals_in_the_perfect_film_(and_how_many_O_each_has)": "Zn at 1.88 Å (3 O), Zn at 1.88 Å (4 O), In at 2.07 Å (5 O)", "hydrogen_is": "a hydroxyl", "hydrogen": [{"nearest_O_Å": 1.005, "next_O_Å": 1.68, "between_those_O_Å": 2.68, "nearest_O's_metals": "Zn at 2.05 Å (5 O), Zn at 2.06 Å (4 O), In at 2.18 Å (5 O)", "Bader_charge_e": 0.61}], "H's_wavenumbers_cm⁻¹": [2938, 1180, 1118], "film's_change": {"furthest_move": "O by 1.12 Å", "move_over_0.5_Å": "4 O, 1 Ga and 1 Zn", "bonds_broken": "3 In–O and 1 Ga–O", "bonds_made": "1 In–O, 1 Ga–O and 2 Zn–O"}, "atoms_within_3.5_Å_xyz": "H 0.00 0.00 0.00; O 0.16 0.53 0.84; O -0.27 -1.00 -1.32; Zn 1.45 -0.81 1.72; Zn 0.72 2.37 0.11; In -1.77 0.43 1.85; O 1.66 1.42 -1.52; O -2.13 -1.40 0.96; In 0.39 0.22 -2.85; In -2.50 -1.14 -1.06; In 0.58 -2.87 -0.74; O 0.95 -2.68 1.30; O 3.10 -0.17 0.94; O -0.99 3.13 -0.75; O -3.16 1.16 0.46; In 3.20 -0.06 -1.17", "formation_energy_eV": {"r²SCAN": -1.33, "HSE06": -1.04, "DD-PBE0": -0.7, "HISS": -0.46, "HSE06, relaxed": -1.0}}], "lowest_H⁻_at_charge_−1,_from_168_starts": [{"hydrogen_is": "H on metal", "hydrogen": [{"nearest_O_Å": 2.435, "its_metals": "In at 1.78 Å (5 O), In at 2.43 Å (5 O)", "Bader_charge_e": -0.42}], "H's_wavenumbers_cm⁻¹": [1601, 645, 544], "film's_change": {"furthest_move": "O by 1.58 Å", "move_over_0.5_Å": "2 O", "bonds_broken": "2 In–O and 1 Zn–O", "bonds_made": "1 In–O, 1 Ga–O and 1 Zn–O"}, "atoms_within_3.5_Å_xyz": "H 0.00 0.00 0.00; In 1.61 -0.34 0.69; Zn -0.93 0.54 -2.16; In -0.91 -2.20 -0.52; O -1.50 1.77 -0.75; O 1.25 -2.31 -0.28; O -2.29 -0.76 -1.22; O 0.47 -0.39 2.78; O 1.04 0.13 -2.83; O 2.99 0.54 -0.81; In -3.08 0.55 0.25; In -0.31 3.24 0.17; O 2.33 1.47 1.76; O -1.61 -2.52 1.46; O 1.40 2.88 -0.96; O -2.52 0.63 2.27; In -1.52 -1.06 2.95", "formation_energy_eV": {"r²SCAN": 0.93, "HSE06": 0.6, "DD-PBE0": 0.25, "HISS": 0.02, "HSE06, relaxed": 0.55}}, {"hydrogen_is": "H on metal", "hydrogen": [{"nearest_O_Å": 2.623, "its_metals": "In at 1.77 Å (4 O), In at 2.29 Å (5 O)", "Bader_charge_e": -0.41}], "H's_wavenumbers_cm⁻¹": [1592, 668, 511], "film's_change": {"furthest_move": "O by 2.22 Å", "move_over_0.5_Å": "3 O and 1 Ga", "bonds_broken": "2 In–O and 1 Ga–O", "bonds_made": "2 In–O and 2 Ga–O"}, "atoms_within_3.5_Å_xyz": "H 0.00 0.00 0.00; In 1.52 0.07 -0.91; In -2.12 0.10 0.87; O -1.96 -1.60 -0.67; O -1.73 2.03 0.09; O 2.00 0.74 1.64; O -1.03 -0.63 2.54; In 1.04 -1.01 2.44; O 0.59 -0.73 -2.70; O 2.52 -1.62 0.01; O 1.07 2.38 -1.63; In -1.03 2.21 -1.92; In -0.62 -2.45 -2.18", "formation_energy_eV": {"r²SCAN": 1.03, "HSE06": 1.1, "DD-PBE0": 0.77, "HISS": 0.94, "HSE06, relaxed": 0.94}, "notes": ["Converging it again in HSE06 moved an atom by 0.8 Å, to another structure, whose energy is the one given."]}], "level_(+1/−1)_with_H⁻_alone_at_−1,_from_the_conduction_edge_eV": {"r²SCAN": 1.15, "HSE06": 0.93, "DD-PBE0": 0.59, "HISS": 0.48, "HSE06, relaxed": 0.88}, "methods_agree_on_its_sign": true, "lowest_hydroxyls_beside_two_trapped_electrons_at_charge_−1,_from_388_starts": [{"hydrogen_is": "a hydroxyl", "hydrogen": [{"nearest_O_Å": 0.999, "next_O_Å": 1.79, "between_those_O_Å": 2.78, "nearest_O's_metals": "In at 2.25 Å (6 O), In at 2.36 Å (6 O), In at 2.37 Å (4 O)", "Bader_charge_e": 0.61}], "trapped_electrons": {"in_a_bond_whose_level_is_mixed_with_r²SCAN's_highest_valence_state,_or_lies_under_it": "In with 3 O (and gains 0.60 e), In with 4 O (and gains 0.57 e)", "closest_of_those_metals": "In–In at 2.81 Å, against 3.69 in the perfect film"}, "H's_wavenumbers_cm⁻¹": [3088, 1157, 1011], "film's_change": {"furthest_move": "O by 2.66 Å", "move_over_0.5_Å": "4 O, 1 In and 1 Zn", "bonds_broken": "3 In–O and 1 Ga–O", "bonds_made": "2 In–O, 1 Ga–O and 1 Zn–O"}, "formation_energy_eV": {"r²SCAN": 0.4, "HSE06": 0.34, "DD-PBE0": 0.02, "HISS": 0.32, "HSE06, relaxed": 0.31}, "notes": ["The film doesn't go back once this form is undone, but in r²SCAN stays 2.30 eV over where it began, which could hide a gain of its own."]}, {"hydrogen_is": "a hydroxyl", "hydrogen": [{"nearest_O_Å": 1.004, "next_O_Å": 1.54, "between_those_O_Å": 2.54, "nearest_O's_metals": "In at 2.10 Å (6 O), In at 2.28 Å (6 O)", "Bader_charge_e": 0.61}], "trapped_electrons": {"of_the_highest_filled_level": "In with 5 O has 22% (and gains 0.64 e), In with 5 O has 14% (and gains 0.39 e)", "closest_of_those_metals": "In–In at 3.01 Å, against 3.68 in the perfect film"}, "H's_wavenumbers_cm⁻¹": [2879, 1226, 988], "film's_change": {"furthest_move": "O by 1.30 Å", "move_over_0.5_Å": "5 O", "bonds_broken": "4 In–O", "bonds_made": "2 In–O and 1 Zn–O"}, "atoms_within_3.5_Å_xyz": "H 0.00 0.00 0.00; O 0.70 0.41 -0.59; O -0.92 -0.78 0.96; In 0.56 2.49 -0.33; In 2.22 -1.28 -0.38; In -2.19 -1.62 -0.56; Zn 0.05 -1.99 2.01; Zn -1.94 1.22 -1.75; O -2.85 0.46 -0.17; O -1.49 -0.62 -2.44; In -2.29 0.59 2.03; O -1.52 2.59 0.97; In 1.32 0.63 2.81; O 2.82 -0.11 1.44; O 1.37 -1.87 -2.16; O 1.02 2.45 1.79; Ga 0.21 -0.85 -3.12; O 1.30 -2.89 0.83; O -0.70 2.51 -2.30", "formation_energy_eV": {"r²SCAN": 0.63, "HSE06": 0.6, "DD-PBE0": 0.3, "HISS": 0.57, "HSE06, relaxed": 0.53}, "notes": ["Here, in r²SCAN, the highest filled level lies over the conduction edge or within 0.3 eV of it, so in a larger cell the band may take its electrons.", "The film doesn't go back once this form is undone, but in r²SCAN stays 0.26 eV over where it began, which could hide a gain of its own."]}, {"hydrogen_is": "a hydroxyl", "hydrogen": [{"nearest_O_Å": 0.99, "next_O_Å": 1.67, "between_those_O_Å": 2.65, "nearest_O's_metals": "In at 2.28 Å (6 O), In at 2.30 Å (5 O), In at 2.38 Å (4 O)", "Bader_charge_e": 0.61}], "trapped_electrons": {"of_the_highest_filled_level": "In with 4 O has 21% (and gains 0.62 e), In with 4 O has 12% (and gains 0.35 e)", "closest_of_those_metals": "In–In at 2.84 Å, against 3.49 in the perfect film"}, "H's_wavenumbers_cm⁻¹": [3206, 1063, 916], "film's_change": {"furthest_move": "O by 1.99 Å", "move_over_0.5_Å": "2 O and 2 In", "bonds_broken": "2 In–O", "bonds_made": "2 In–O and 1 Zn–O"}, "atoms_within_3.5_Å_xyz": "H 0.00 0.00 0.00; O 0.32 -0.92 -0.15; O -0.77 1.47 0.20; In -1.65 -1.92 -0.77; In -1.75 0.83 1.93; In 2.43 -0.46 -1.16; O 1.85 1.54 -1.47; In 0.93 2.73 -0.05; O -0.75 -1.12 2.59; In 0.58 -2.40 1.57; O -2.78 -0.90 0.69; O -1.33 -1.29 -2.70; O 3.22 -0.60 0.74; O -0.54 -3.39 0.12; In -2.16 2.59 -0.89", "formation_energy_eV": {"r²SCAN": 0.74, "HSE06": 0.56, "DD-PBE0": 0.25, "HISS": 0.45, "HSE06, relaxed": 0.49}, "notes": ["Here, in r²SCAN, the highest filled level lies over the conduction edge or within 0.3 eV of it, so in a larger cell the band may take its electrons."]}], "that_level_with_the_lower_of_H⁻_and_a_hydroxyl_beside_two_trapped_electrons_eV": {"r²SCAN": 0.89, "HSE06": 0.8, "DD-PBE0": 0.48, "HISS": 0.48, "HSE06, relaxed": 0.76}, "methods_agree_on_that_one's_sign": true, "notes": ["The defect was undone at 66 minima of charge +1, and gains of up to 0.24 eV were added back at 27 of all 369."], "run_times": ["rough r²SCAN relaxations of a search, in our DFT code, 58 runs (175 atoms): 84 to 569 s each on 8 vCPUs (AMD EPYC).", "r²SCAN single points at the search's sites, with the search for lower states, in our DFT code, 5 runs (175 atoms): 30 to 101 s each on one H200.", "r²SCAN single points at the search's sites, with the search for lower states, in our DFT code (175 atoms): 19 s on one H100.", "rough r²SCAN relaxations of a search, in our DFT code, 23 runs (174 to 175 atoms): 11 to 93 s each on one H200.", "r²SCAN relaxation and single point, in our DFT code, 8 runs (174 to 175 atoms): 12 to 26 s each on one H200.", "single points in HSE06, DD-PBE0, HISS, with the search for lower states, in our DFT code, 20 runs (174 to 175 atoms): 40 to 71 s each on one H200.", "HSE06 relaxation and single point, in our DFT code, 8 runs (174 to 175 atoms): 22 to 34 s each on one H200.", "single points in r²SCAN, HSE06, DD-PBE0, HISS, with the search for lower states, in our DFT code (174 atoms): 137 s on one H200.", "single points in HSE06, with the search for lower states, in our DFT code (174 atoms): 41 s on one H200.", "the whole cell's rough r²SCAN force constants, by finite differences, in our DFT code, 17 runs (175 atoms): 136 to 193 s each on one H200.", "r²SCAN saddle search and single point, in our DFT code, 12 runs (175 atoms): 14 to 24 s each on one H200.", "HSE06 saddle search and single point, in our DFT code, 12 runs (175 atoms): 34 to 53 s each on one H200.", "the molecule H₂ in each method, in our DFT code (2 atoms): 136 s on one H200.", "r²SCAN saddle search and single point, in our DFT code, 9 runs (175 atoms): 188 to 389 s each on 8 vCPUs (AMD EPYC).", "single points in HSE06, DD-PBE0, HISS, with the search for lower states, in our DFT code, 11 runs (175 atoms): 43 to 65 s each on one H100.", "HSE06 saddle search and single point, in our DFT code, 9 runs (175 atoms): 33 to 73 s each on one H100.", "the whole cell's rough r²SCAN force constants, by finite differences, in our DFT code, 9 runs (175 atoms): 151 to 194 s each on one H100.", "r²SCAN force constants by finite differences, in our DFT code, 7 runs (175 atoms): 11 to 23 s each on one H200.", "rough r²SCAN relaxations of a search, in our DFT code, 103 runs (174 to 175 atoms): 173 to 3,129 s each on 4 vCPUs (AMD EPYC, Intel Xeon).", "r²SCAN relaxation and single point, in our DFT code, 5 runs (174 to 175 atoms): 247 to 402 s each on 8 vCPUs (AMD EPYC, Intel Xeon).", "single points in HSE06, DD-PBE0, HISS, with the search for lower states, in our DFT code (175 atoms): 788 s on 16 vCPUs (AMD EPYC).", "HSE06 relaxation and single point, in our DFT code, 3 runs (175 atoms): 27 to 42 s each on one H100.", "r²SCAN force constants by finite differences, in our DFT code, 3 runs (175 atoms): 470 to 831 s each on 8 vCPUs (AMD EPYC, Intel Xeon)."]}